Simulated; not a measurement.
{"formula": "LaCu2ScO2Se2", "space_group": "P4mm", "property": "large polarons", "method": {"name": "r²SCAN, by Fröhlich's model and Feynman's solution of it, from the band masses, the Born charges and the vibrations at Γ", "program": "dft", "known_error": "In our tests on six simple semiconductors and halides, the electrons' coupling lay within 20% of the value that follows from measurements in five (listed by Devreese, arXiv:cond-mat/0004497) and was half of it in CuCl (whose measured phonon we took from memory), and holes, edges of d or f bands and compounds of Pb, Bi or Po weren't tested."}, "notes": ["Spin–orbit coupling is left out. Where an edge is made of the levels of Se, other than s levels, it can change that carrier's mass severalfold, and the other values change with the mass.", "Masses are in electron masses, at the polar phonons' energy from each band edge, and α is the Fröhlich coupling. The model leaves out short-range forces, which can trap a carrier whatever its α.", "The remaining notes are on the crystal's structure and ground state.", "r²SCAN binds monovalent Cu in oxides too weakly against divalent Cu and the metal, by about 0.1 eV for each Cu atom in our test against measurement. So it makes Cu₂O unstable against CuO and Cu, though the real one is stable.", "r²SCAN puts Cu's and Ag's filled d levels too high, so such a compound's gap is typically 0.6 to 1.1 eV too narrow, and can close."], "caution": "Some of these results are doubtful; see the notes after them.", "values": {"electron_frohlich_coupling": 2.33, "electron_polaron_binding_meV": 73, "electron_polaron_mass_m_e": 1.8, "hole_frohlich_coupling": 2.1, "hole_polaron_binding_meV": 66, "hole_polaron_mass_m_e": 1.2, "mean_longitudinal_polar_phonon_meV": 30}, "structure": {"cell": {"a": 3.876, "c": 8.786}, "sites": [["La", "1a", 0, 0, 0], ["Cu", "2c", 0.5, 0, 0.3699], ["Sc", "1b", 0.5, 0.5, 0.7463], ["O", "2c", 0.5, 0, 0.8433], ["Se", "1a", 0, 0, 0.5428], ["Se", "1b", 0.5, 0.5, 0.1851]], "relaxed_in": "r²SCAN", "starting_structure": "a calculated one from the Open Quantum Materials Database"}, "ground_state": {"method": "r²SCAN", "program": "dft", "energy_above_hull_meV_per_atom": 101, "magnetic_order": "none"}, "notes_on_the_results": {"notes": ["ε∞ is 8.15 and ε₀ is 38.2, and 1/ε∞ − 1/ε₀, as a mean over directions, is 0.0948. The longitudinal polar modes that screen most lie between 6 and 67 meV. One mean stands for them only roughly.", "Electrons, at M: the conductivity mass is 1.1, and α uses ⟨√m⟩² = 1.1. Summed over the polar modes, α is 2.33, and with a mean phonon of 30 meV the length √(ħ/2mω) is 10.5 Å. The polaron is bound by 72.9 meV, and its mass is 1.8.", "Holes, at Γ: the conductivity mass is 0.75, and α uses ⟨√m⟩² = 0.95, over 2 bands. Summed over the polar modes, α is 2.10, and with a mean phonon of 31 meV the length √(ħ/2mω) is 11.4 Å. The polaron is bound by 66.2 meV, and its mass is 1.2. With the band's anisotropy, the coupling is taken to add to the polaron's mass as α = 2.49 would in a round band. The bands' mixing, which is left out, would make the polaron heavier. By direction and band, the masses run from about 0.27 to 3.8 or more, so one mass stands for them only roughly.", "In this method a strain lowers the structure's energy, so it is mechanically unstable, and these values are for it undistorted.", "With so narrow a calculated gap, ε∞ and a light band's mass can be far off, and the polarons' values with them."]}, "run_times": {"this_property": ["r²SCAN DFPT Γ-point phonons, permittivity and Born charges with their ground state (8 atoms, 192 k-points, further k-points of its own for the field's response): 74 s on 16 vCPUs (Intel Xeon).", "r²SCAN DFPT Γ-point phonons with their ground state (8 atoms, 648 k-points): 54 s on 16 vCPUs (AMD EPYC).", "r²SCAN single point with band energies, 4 runs (8 atoms, 72 k-points): from 9 s (bands at 7 k-points) to 19 s (bands at 49 k-points) on 4 vCPUs (Intel Xeon), summing to 57 s.", "Together these used 38 vCPU-minutes."]}}